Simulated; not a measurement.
{"material": "amorphous SiO₂/largely crystalline HfO₂ with an oxide layer of 75% Al and 25% Lu", "family": "dipole layers between amorphous silica and largely crystalline hafnia", "design": {"dopant": "Al", "codopant": "Lu", "share": 25}, "added_cations_1e14_per_cm2": {"Al": 5.44, "Lu": 1.81}, "method": "Learned potentials made this structure. NEP89 quenched the two films, and PET-MAD relaxed them, and then, with every mass set to 25 u, melted the middle of the stack at 5000 K, held it at 3200 K for 4.5 ps, cooled it to 1400 K in 9 ps and then to 100 K, and relaxed it. r²SCAN at 500 eV (PAW, Γ point, dipole correction) then relaxed it for up to 12 steps, towards 0.12 eV/Å. Atoms tagged 0 stayed where the potentials put them, and those tagged 2 moved as one body. The undoped stacks' and crystalline oxides' values were calculated beforehand in the DFT code, with the same PAW files. A threshold shift is the vacuum step of a blank, which is the same stack with a layer of HfO₂, less this stack's.", "check_against_measurements": "This method missed its check: for six elements, differences between mean shifts were 0.32 V off, where 0.25 was allowed and predicting no change gives 0.44. That supports a large change's direction, and not its size. The other quantities are unchecked. Measured with Al alone, in other stacks: +40 mV for each 10¹⁴/cm² (Suarez-Segovia et al., IEEE Electron Device Letters), and +0.12 V for 0.56 nm of its oxide (Zheng et al., IEEE Transactions on Electron Devices, 2022). No measured shift was compared for Lu.", "limits": "There is no silicon channel, gate metal or fixed charge, and the layer was put at the interface by hand. The potentials have no explicit long-range electrostatics. PET-MAD's energies favour large dipoles more than r²SCAN's do, so it probably exaggerates differences between layers. The slab's free faces can set its gap. The melt's height is fixed by an assumed volume for each oxide, which the added thickness mostly repeats.", "note": "This is one small glass. Its step scatters from glass to glass by 0.6 to 1.2 V, depending on the layer, so only the mean of many is a prediction. A state's shares are as the DFT code divides it among the atoms, and another division would give other shares.", "zero_of_the_shifts": "The blank only adds HfO₂ to HfO₂, which should shift nothing, yet its vacuum step lies 0.26 ± 0.05 V from that of the stack with no layer, for an unknown cause. So the zero of these shifts is unsure by about that much, and those from the blank were mostly more negative than the measured ones. This layer's mean shift is negative from the blank and positive from the stack with no layer, so the calculation doesn't show which way it moves a threshold.", "threshold_shift_of_all_cells_V": {"mean": -0.041, "standard_error": 0.077, "cells": 127, "mean_from_the_stack_with_no_layer": 0.223}, "r2SCAN": {"vacuum_step_hafnia_less_silica_eV": -1.859, "slab_gap_eV": 3.622, "highest_filled_state_shares": {"O": 0.9, "Si": 0.01, "Hf": 0.0, "Al": 0.02, "Lu": 0.07}, "lowest_empty_state_shares": {"O": 0.4, "Si": 0.0, "Hf": 0.6, "Al": 0.0, "Lu": 0.0}, "threshold_shift_V": 0.215, "largest_force_left_eV_per_angstrom": 0.205, "dopants": {"Al": {"effective_coordination_number": 4.4, "oxygen_bond_angstrom": 1.82, "share_of_its_oxygens_on_Si": 0.41, "share_of_its_oxygens_on_Hf": 0.55}, "Lu": {"effective_coordination_number": 4.46, "oxygen_bond_angstrom": 2.167, "share_of_its_oxygens_on_Si": 0.4, "share_of_its_oxygens_on_Hf": 0.4}}, "Si_O_Si_bridges": 41, "oxygens_on_one_Si": 14, "O_O_bonds": 0}, "structure_from_the_learned_potentials": {"cell_angstrom": [10.5, 10.5, 28.0], "elements": "O O O O O O Si Si Si O O O Si O Si Si Si Si O O O O O Si O O O Si O O Si O O O Si O O O Si O O Si O O O O O Si Si O Si O O O O O Si O O Si O Si O Si Si Si O O Si O O O O Hf Hf O Hf Hf O O Hf O O O Hf O O O O O O O Hf O Hf O O O O O Hf Hf O O O Hf Hf Hf O Hf O Hf O O O Hf O Hf O O O O O Hf O O O O O Hf O O Hf O Hf O O O Hf O O Hf Hf O Al O Lu Al O O O O O Al O O O Al Lu O Al O Al O", "tags": "11001100000011010001100001110101101101101100000100001011100001010101011112222112122221212122212121222122211211112112121221211112221211111111221211111111111111111111", "positions_angstrom": [[0.069, 5.698, 12.379], [3.569, 5.625, 10.874], [2.245, 6.961, 5.94], [9.739, 0.756, 5.153], [0.391, 1.283, 10.851], [4.117, 0.181, 9.982], [4.377, 3.445, 6.721], [8.325, 4.834, 6.501], [2.793, 5.748, 6.868], [3.972, 4.904, 6.089], [1.731, 2.239, 8.791], [9.006, 8.667, 5.481], [6.466, 7.984, 15.959], [6.529, 9.981, 10.557], [6.05, 4.673, 8.729], [7.224, 1.992, 13.996], [5.438, 9.182, 6.557], [8.047, 7.608, 6.278], [8.058, 1.578, 6.924], [2.329, 3.033, 11.106], [3.818, 8.095, 10.357], [2.16, 9.079, 7.69], [0.265, 2.458, 6.73], [9.608, 6.411, 8.512], [4.755, 3.789, 8.281], [6.787, 3.874, 9.963], [4.175, 6.621, 13.31], [0.653, 10.236, 11.186], [3.973, 8.956, 5.882], [0.456, 1.698, 16.622], [6.451, 1.424, 6.802], [7.145, 0.389, 13.812], [3.394, 4.164, 13.194], [10.213, 9.863, 7.36], [9.774, 5.038, 11.169], [10.464, 3.803, 10.344], [1.187, 9.284, 5.283], [5.582, 6.135, 9.311], [2.411, 2.954, 12.683], [9.506, 5.06, 7.614], [9.397, 6.143, 10.055], [4.208, 5.358, 12.361], [5.422, 9.258, 8.2], [1.712, 4.614, 7.34], [3.032, 2.526, 6.607], [6.487, 8.022, 6.151], [5.645, 2.652, 6.089], [4.052, 6.62, 9.654], [9.346, 2.083, 6.064], [3.34, 6.514, 8.181], [2.411, 8.58, 6.154], [6.914, 4.845, 7.348], [5.84, 2.552, 14.739], [8.411, 7.38, 7.887], [0.602, 9.409, 9.829], [10.154, 9.744, 12.302], [1.054, 2.606, 10.221], [0.404, 7.352, 8.284], [8.251, 6.157, 5.564], [1.647, 2.975, 7.362], [6.047, 0.08, 5.998], [3.702, 9.559, 11.055], [5.942, 1.275, 8.334], [6.952, 3.957, 11.596], [10.173, 9.781, 5.739], [5.626, 10.457, 9.304], [8.738, 3.546, 5.58], [7.109, 2.598, 12.458], [0.667, 8.96, 8.304], [5.723, 4.823, 12.179], [2.221, 10.008, 11.77], [8.4, 7.781, 13.243], [4.466, 9.694, 12.51], [2.231, 4.459, 21.314], [9.228, 4.452, 21.321], [0.479, 0.317, 21.023], [0.484, 7.042, 22.416], [5.715, 0.356, 17.673], [5.977, 9.406, 19.158], [7.482, 5.568, 21.036], [0.065, 3.235, 15.179], [7.482, 0.319, 21.03], [5.733, 5.898, 22.847], [0.463, 3.039, 20.832], [3.98, 1.789, 22.416], [0.171, 6.754, 17.377], [2.229, 0.649, 22.833], [2.601, 6.794, 15.763], [5.728, 3.087, 22.8], [1.142, 9.226, 16.861], [2.239, 8.342, 22.779], [3.998, 8.291, 20.827], [0.475, 1.79, 22.415], [2.74, 8.874, 14.427], [3.989, 7.044, 22.415], [2.168, 4.25, 19.047], [9.234, 8.339, 22.793], [5.775, 4.168, 19.21], [2.235, 5.902, 22.839], [2.222, 3.089, 22.782], [5.734, 9.704, 21.311], [0.642, 8.249, 18.66], [9.23, 0.644, 22.84], [3.983, 0.319, 21.021], [5.739, 8.34, 22.791], [7.535, 2.827, 18.713], [3.878, 2.589, 15.129], [5.734, 4.453, 21.323], [4.011, 9.728, 17.339], [3.979, 3.056, 18.722], [0.191, 4.232, 17.084], [5.969, 5.663, 17.787], [5.725, 0.644, 22.838], [2.905, 0.765, 15.248], [2.427, 6.977, 18.52], [7.478, 1.79, 22.423], [5.654, 1.687, 19.131], [9.23, 9.703, 21.314], [4.212, 1.849, 17.031], [9.237, 5.897, 22.844], [3.988, 3.04, 20.834], [9.578, 5.124, 14.982], [3.986, 5.566, 21.031], [2.328, 0.399, 17.196], [5.101, 7.319, 16.729], [7.828, 6.749, 18.321], [8.683, 2.33, 14.818], [9.221, 3.087, 22.798], [7.476, 3.037, 20.838], [2.232, 9.708, 21.307], [9.228, 9.114, 19.004], [0.48, 5.565, 21.03], [4.034, 8.145, 18.714], [2.21, 9.504, 19.179], [0.344, 2.859, 18.663], [9.228, 4.187, 19.203], [0.994, 2.908, 13.451], [2.267, 3.74, 15.722], [2.103, 5.348, 17.166], [7.464, 6.706, 15.854], [0.478, 8.29, 20.83], [7.486, 7.044, 22.422], [8.979, 5.659, 16.973], [7.488, 8.288, 20.832], [3.125, 10.41, 13.599], [5.661, 8.414, 14.605], [6.668, 9.304, 12.633], [9.653, 8.954, 13.738], [4.128, 4.67, 17.332], [5.394, 6.818, 19.234], [2.199, 1.754, 18.677], [8.358, 4.697, 11.889], [9.25, 1.655, 18.67], [1.434, 8.134, 15.439], [0.19, 7.616, 14.359], [9.667, 9.944, 15.089], [3.35, 1.701, 13.165], [7.551, 8.357, 18.979], [9.046, 0.549, 16.6], [7.21, 1.502, 17.102], [3.979, 7.573, 14.735], [7.06, 9.228, 16.862], [9.586, 6.383, 13.675], [7.475, 4.281, 17.252]]}, "structure_after_r2SCAN": {"cell_angstrom": [10.5, 10.5, 28.0], "elements": "O O O O O O Si Si Si O O O Si O Si Si Si Si O O O O O Si O O O Si O O Si O O O Si O O O Si O O Si O O O O O Si Si O Si O O O O O Si O O Si O Si O Si Si Si O O Si O O O O Hf Hf O Hf Hf O O Hf O O O Hf O O O O O O O Hf O Hf O O O O O Hf Hf O O O Hf Hf Hf O Hf O Hf O O O Hf O Hf O O O O O Hf O O O O O Hf O O Hf O Hf O O O Hf O O Hf Hf O Al O Lu Al O O O O O Al O O O Al Lu O Al O Al O", "tags": "11001100000011010001100001110101101101101100000100001011100001010101011112222112122221212122212121222122211211112112121221211112221211111111221211111111111111111111", "positions_angstrom": [[0.176, 5.674, 12.302], [3.62, 5.628, 10.874], [2.245, 6.961, 5.94], [9.739, 0.756, 5.153], [0.518, 1.291, 10.919], [4.15, 0.188, 9.959], [4.377, 3.445, 6.721], [8.325, 4.834, 6.501], [2.793, 5.748, 6.868], [3.972, 4.904, 6.089], [1.731, 2.239, 8.791], [9.006, 8.667, 5.481], [6.629, 7.882, 15.771], [6.604, 9.957, 10.459], [6.05, 4.673, 8.729], [7.394, 1.872, 13.732], [5.438, 9.182, 6.557], [8.047, 7.608, 6.278], [8.058, 1.578, 6.924], [2.396, 3.122, 11.028], [3.853, 8.086, 10.307], [2.16, 9.079, 7.69], [0.265, 2.458, 6.73], [9.608, 6.411, 8.512], [4.755, 3.789, 8.281], [6.881, 3.874, 9.876], [4.416, 6.587, 13.266], [0.716, 10.223, 11.204], [3.973, 8.956, 5.882], [0.681, 1.509, 16.588], [6.451, 1.424, 6.802], [7.39, 0.277, 13.539], [3.544, 4.124, 13.136], [10.213, 9.863, 7.36], [9.822, 5.017, 11.136], [10.482, 3.783, 10.296], [1.187, 9.284, 5.283], [5.604, 6.135, 9.31], [2.547, 2.941, 12.587], [9.506, 5.06, 7.614], [9.392, 6.137, 10.053], [4.34, 5.336, 12.315], [5.422, 9.258, 8.2], [1.712, 4.614, 7.34], [3.032, 2.526, 6.607], [6.487, 8.022, 6.151], [5.645, 2.652, 6.089], [4.072, 6.61, 9.636], [9.346, 2.083, 6.064], [3.34, 6.514, 8.181], [2.411, 8.58, 6.154], [6.914, 4.845, 7.348], [6.049, 2.357, 14.574], [8.411, 7.38, 7.887], [0.61, 9.43, 9.824], [10.236, 9.75, 12.323], [1.096, 2.616, 10.221], [0.404, 7.352, 8.284], [8.251, 6.157, 5.564], [1.647, 2.975, 7.362], [6.047, 0.08, 5.998], [3.763, 9.539, 11.006], [5.942, 1.275, 8.334], [7.046, 3.901, 11.496], [10.173, 9.781, 5.739], [5.648, 10.46, 9.276], [8.738, 3.546, 5.58], [7.151, 2.474, 12.214], [0.667, 8.96, 8.304], [5.827, 4.764, 12.091], [2.295, 9.95, 11.749], [8.523, 7.703, 13.226], [4.588, 9.665, 12.414], [2.518, 4.507, 21.056], [9.515, 4.501, 21.062], [0.766, 0.366, 20.764], [0.772, 7.09, 22.157], [5.985, 0.368, 17.414], [6.166, 9.558, 18.973], [7.77, 5.616, 20.777], [0.072, 3.094, 14.997], [7.77, 0.367, 20.771], [6.021, 5.947, 22.588], [0.751, 3.087, 20.573], [4.268, 1.838, 22.157], [0.54, 6.581, 17.232], [2.516, 0.698, 22.574], [2.742, 6.686, 15.553], [6.015, 3.135, 22.541], [1.315, 9.155, 16.687], [2.527, 8.39, 22.52], [4.286, 8.34, 20.568], [0.763, 1.839, 22.156], [2.963, 8.815, 14.35], [4.276, 7.092, 22.156], [2.445, 4.248, 18.825], [9.522, 8.388, 22.534], [6.069, 4.249, 18.985], [2.522, 5.951, 22.58], [2.51, 3.137, 22.523], [6.022, 9.752, 21.052], [0.958, 8.122, 18.458], [9.518, 0.692, 22.582], [4.271, 0.367, 20.762], [6.026, 8.389, 22.532], [7.825, 2.761, 18.5], [4.087, 2.513, 14.929], [6.021, 4.502, 21.064], [4.279, 9.694, 17.076], [4.278, 3.068, 18.472], [0.459, 4.059, 16.869], [6.245, 5.594, 17.433], [6.013, 0.692, 22.58], [3.077, 0.716, 15.093], [2.771, 6.969, 18.327], [7.766, 1.838, 22.164], [5.953, 1.763, 18.835], [9.517, 9.752, 21.055], [4.472, 1.789, 16.83], [9.525, 5.945, 22.586], [4.276, 3.088, 20.575], [9.795, 5.065, 14.9], [4.274, 5.614, 20.772], [2.547, 0.362, 17.042], [5.146, 7.248, 16.385], [8.343, 6.649, 18.199], [8.821, 2.4, 14.407], [9.509, 3.136, 22.54], [7.764, 3.085, 20.579], [2.52, 9.756, 21.048], [9.488, 9.091, 18.705], [0.768, 5.613, 20.771], [4.326, 8.186, 18.445], [2.47, 9.512, 18.916], [0.675, 2.769, 18.461], [9.515, 4.231, 18.892], [1.146, 2.868, 13.377], [2.59, 3.643, 15.656], [2.33, 5.26, 16.934], [7.466, 6.491, 15.827], [0.766, 8.338, 20.571], [7.774, 7.092, 22.163], [9.306, 5.451, 16.998], [7.776, 8.337, 20.574], [3.272, 10.353, 13.493], [5.904, 8.442, 14.444], [6.794, 9.177, 12.461], [9.686, 8.959, 13.75], [4.439, 4.663, 17.114], [5.993, 7.082, 18.774], [2.528, 1.744, 18.513], [8.433, 4.634, 11.878], [9.555, 1.65, 18.715], [1.64, 8.052, 15.276], [0.307, 7.641, 14.284], [9.588, 9.905, 15.122], [3.469, 1.659, 13.001], [7.618, 8.184, 18.709], [9.459, 0.072, 16.973], [7.687, 1.264, 17.002], [4.204, 7.522, 14.699], [7.227, 8.968, 16.846], [9.75, 6.354, 13.631], [7.697, 4.13, 16.996]]}, "run_times": ["melt and quench of 2 cells with the learned potential PET-MAD, 64 runs (164 atoms): 2,126 to 6,002 s each on 4 vCPUs (AMD EPYC, Intel Xeon).", "r²SCAN relaxation, 128 runs (164 atoms): 113 to 1,000 s each on 16 vCPUs (AMD EPYC, Intel Xeon).", "HSE06 single point, 4 runs (164 atoms): 379 to 558 s each on 16 vCPUs (AMD EPYC)."]}